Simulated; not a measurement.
{"formula": "Sc5Au6Al", "space_group": "Immm", "property": "relaxed structure and formation energy", "method": {"name": "r²SCAN", "program": "our DFT code", "known_error": "On alloys and other crystals with few anions or none in our tests, it missed measured formation enthalpies by 0.05 eV per atom and volumes by 1.5% on average. Its competing phases and elements may have used any of our builds. Put on one zero, their energies agreed within 0.13 meV per atom in nine of ten, but about one magnetic run in fifty ended in another state."}, "notes": ["A learned potential took the relaxation's first steps, and DFT finished it. No distortion of lower symmetry was looked for, except any that an order of spins or orbitals brings, so the crystal may be unstable against one.", "The values with spin–orbit coupling rest on a further run, with no atom moved. All the others leave it out. In our tests on six compounds, our DFT code and VASP differed by 0.01 eV per atom on average in the coupling's effect on the formation energy.", "The hull is built from a list of measured and predicted phases of these elements, in the same method. Most of those were relaxed by a learned potential and then loosely by DFT, which in a few left the potential's cell as it was.", "In our tests the cohesive energies of 22 transition metals missed by 0.4 eV per atom on average, and a compound carries its elements' errors in proportion.", "The states at the Fermi level are averaged over about 0.1 eV.", "A label such as Sc1 counts that element's sites, in the structure's order.", "The formation energy is relative to hcp Sc (ferromagnetic in r²SCAN, unlike the real metal; the moments lower that metal by about 40 meV per Sc atom), fcc Au and fcc Al.", "Our list of phases has no other structure of this formula, so none was compared."], "structure": {"cell": {"a": 4.677, "b": 6.829, "c": 14.071}, "sites": [["Sc", "2a", 0, 0, 0], ["Sc", "4i", 0, 0, 0.3273], ["Sc", "4j", 0.5, 0, 0.1681], ["Au", "4h", 0, 0.2437, 0.5], ["Au", "8l", 0, 0.2698, 0.1547], ["Al", "2d", 0.5, 0, 0.5]], "relaxed_in": "r²SCAN", "before_relaxation": {"source": "a calculated one from the Alexandria database", "space_group": "Immm", "cell": {"a": 4.737, "b": 6.812, "c": 14.227}, "sites": [["Sc", "2a", 0, 0, 0], ["Sc", "4i", 0, 0, 0.3303], ["Sc", "4j", 0.5, 0, 0.1687], ["Au", "4h", 0, 0.2485, 0.5], ["Au", "8l", 0, 0.2635, 0.1584], ["Al", "2d", 0.5, 0, 0.5]]}}, "values": {"formation_energy_eV_per_atom": -0.805, "energy_above_hull_meV_per_atom": 49, "cohesive_energy_eV_per_atom": 4.49, "band_gap_eV": 0.0, "states_at_fermi_level_per_eV_per_atom": 0.52, "unenhanced_sommerfeld_coefficient_mJ_per_K2_per_mol_of_atoms": 1.24, "density_g_per_cm3": 10.59, "volume_Å3_per_atom": 18.73, "magnetic_order": "none", "formation_energy_with_spin_orbit_eV_per_atom": -0.837, "band_gap_with_spin_orbit_eV": 0.0, "states_at_fermi_level_with_spin_orbit_per_eV_per_atom": 0.54, "dimensions_of_bonding": 3, "is_polar": false, "nearest_neighbours_Å": {"Au–Al": 2.69, "Sc–Au": 2.83}, "neighbours": {"Sc1": "8 Au (4 at 2.85 and 4 at 2.92 Å) and 4 Sc at 3.33 Å", "Sc2": "8 Au (4 at 2.83, 2 at 2.95 and 2 at 3.05 Å), 4 Sc (2 at 3.24 and 2 at 3.41 Å) and 2 Al at 3.37 Å", "Sc3": "8 Au (2 at 2.94, 2 at 2.95 and 4 at 2.98 Å) and 6 Sc (2 at 3.24, 2 at 3.33 and 2 at 3.41 Å)", "Au1": "2 Al at 2.87 Å, 6 Sc (2 at 2.92, 2 at 2.94 and 2 at 2.95 Å) and 5 Au (4 at 3.20 and 1 at 3.33 Å)", "Au2": "1 Al at 2.69 Å, 7 Sc at 2.83 to 3.05 Å and 3 Au (1 at 3.14 and 2 at 3.20 Å)", "Al": "8 Au (4 at 2.69 and 4 at 2.87 Å) [cube]"}, "lowest_mixture_of_other_formulas": [{"formula": "ScAu", "space_group": "Cmcm", "share_of_atoms": 0.5, "formation_energy_eV_per_atom": -0.86, "structure_is_by_analogy": true}, {"formula": "ScAu2", "space_group": "I4/mmm", "share_of_atoms": 0.25, "formation_energy_eV_per_atom": -0.874, "structure_is_from": "the Materials Project"}, {"formula": "ScAuAl", "space_group": "P-62c", "share_of_atoms": 0.25, "formation_energy_eV_per_atom": -0.824, "structure_is_from": "the Materials Project"}], "energy_above_that_mixture_meV_per_atom": 49}, "notes_on_the_results": {"notes": ["The ScAu in the mixture lies 5 meV per atom below a measured form, which is in space group Pm-3m (COD 1510291).", "No lower state came from starting with parallel or opposed spins."]}, "run_times": {"relaxation_and_ground_state": ["The learned potential PET-MAD, first guess at the structure, which DFT may not use (12 atoms): 10 s on 4 vCPUs (AMD EPYC).", "Our DFT code, r²SCAN single point, 10 runs (12 atoms): from 11 s (135 k-points, light settings) to 59 s (135 k-points, spin-polarised, light settings) on 4 vCPUs, summing to 5.2 min.", "Our DFT code, r²SCAN single point, 2 runs: 10 s (12 atoms, 432 k-points) and 21 s (24 atoms, 72 k-points, spin-polarised, light settings) on 16 vCPUs (AMD EPYC).", "Our DFT code, r²SCAN relaxation (12 atoms, 200 k-points, 8 steps): 19 s on 16 vCPUs (AMD EPYC).", "Our DFT code, r²SCAN single point with band energies (12 atoms, 192 k-points, bands at 175 k-points): 11 s on 16 vCPUs (AMD EPYC).", "Our DFT code, r²SCAN single point with density of states (12 atoms, 72 k-points, 576-point k-mesh for the density of states): 8 s on 16 vCPUs (AMD EPYC).", "Our DFT code, r²SCAN+SOC single point with density of states (12 atoms, 72 k-points, 576-point k-mesh for the density of states): 29 s on 16 vCPUs (AMD EPYC).", "Together these used 47 vCPU-minutes."]}}